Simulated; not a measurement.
{"formula": "Y2Zn3Ge4", "space_group": "Cmce", "property": "optical response and colour of a metal", "method": {"name": "r²SCAN", "program": "dft", "known_error": "In our tests on 21 metals, its reflectance near 633 nm missed the measured one by 4 percentage points in the median, but by 19 to 28 in copper, TiN and AuAl₂, and in an earlier test by 38 in VN."}, "notes": ["The spectrum is that of independent particles, without local fields or spin–orbit coupling. The free electrons' damping isn't calculated, but taken as 0.1 eV. The transitions between bands are smeared by 0.1 eV, and their lifetimes, which would smooth peaks and dips, are left out.", "A reflectance is a flat surface's at normal incidence, and the colour is that of its mirror reflection in daylight. They and ε are means over polarisations. The film is free-standing and has that mean ε, and the sunlight is AM1.5G. The sphere is far smaller than the wavelength, and a value for a range is a mean over photon energy.", "The lowest plasmon is taken as the first energy at which ε₁ rises through zero with an ε₂ under 2, or under 5 if that zero is sharp. The strongest peak of energy loss can lie far higher. Over 8 eV ε₁ often grazes zero, so the plasmon can be many eV wide, and another zero could have counted. Its energy hasn't been tested against measurement."], "values": {"unscreened_plasma_energy_of_free_electrons_eV": 4.38, "least_unscreened_plasma_energy_over_polarisations_eV": 2.78, "polarisation_of_plasmon_and_onset": "along a", "lowest_plasmon_eV": 15.06, "interband_onset_eV": null, "reflectance_percent": {"450 nm": 58, "550 nm": 58, "633 nm": 61, "650 nm": 61}, "permittivity_at_633_nm": {"ε1": -1.4, "ε2": 26}, "interband_ε2": {"0.5 eV": 91, "0.75 eV": 43, "1 eV": 33, "1.25 eV": 34, "1.5 eV": 32, "2 eV": 25, "3 eV": 19, "5 eV": 8.3}, "plasmonic_quality_−ε1/ε2_at_633_nm": 0.06, "colour_CIELAB": {"L*": 81, "a*": 1, "b*": 1, "C*": 2}, "sunlight_absorbed_by_an_opaque_piece_percent": 37, "daylight_through_a_10_nm_film_percent": 18, "width_of_hyperbolic_range_eV": 0.0, "absorption_of_a_small_sphere_in_water_um2_per_um3": {"400 to 700 nm": 12, "700 to 1350 nm": 3.9}, "mean_interband_ε2_from_800_to_2500_nm": 41}, "structure": {"cell": {"a": 5.754, "b": 15.112, "c": 7.743}, "sites": [["Y", "8f", 0, 0.117, 0.4173], ["Zn", "4a", 0, 0, 0], ["Zn", "8e", 0.25, 0.2885, 0.25], ["Ge", "8e", 0.25, 0.4537, 0.25], ["Ge", "8f", 0, 0.1902, 0.0535]], "relaxed_in": "r²SCAN", "starting_structure": "a calculated one from the Alexandria database"}, "ground_state": {"method": "r²SCAN", "program": "dft", "energy_above_hull_meV_per_atom": 102, "magnetic_order": "none"}, "notes_on_the_results": {"notes": ["The free electrons' plasma energy is 4.38 eV (5.8 along a, 2.8 along b and 4.0 along c). The plasmon is given for light polarised along a, where the crystal conducts best. With the transitions between bands, the lowest plasmon lies at 15.06 eV, where that polarisation's ε₁ rises through zero and ε₂, with the free electrons' part, is 0.28.", "For light polarised along a, the ε₂ of the transitions between bands is already over 1 at 0.3 eV, the lowest energy that is looked at, so no onset is given. A clear window, in which it stays under 1 just above the plasmon, is looked for only where the plasmon lies under 5 eV.", "At 633 nm, by axis, ε is −9.8 + 19i along a, 8.8 + 28i along b and −3.3 + 29i along c. Depending on the polarisation, it reflects 65% along a, 56% along b and 62% along c, a contrast of 9 points.", "The absorption of a small sphere of it in water has no strong, clear peak between 0.5 and 5 eV, but rises to 59 μm² per μm³ by 5 eV. The sphere's plasmon needs ε₁ near −3.5 and a small ε₂.", "From 0.78 eV to 2.41 eV, ε₁ is negative for one polarisation and positive for another. But to count as hyperbolic it has to be larger in size than ε₂ in both, and no such range is 0.05 eV wide. Within that stretch it comes nearest at 1.16 eV, where ε is −26 + 34i along a, 14 + 29i along b and 4.5 + 41i along c."]}, "run_times": {"this_property": ["r²SCAN single point with independent-particle optics (18 atoms, 192 k-points, 96-point k-mesh for the optics, 234 bands, k·p interpolation between the k-points): 32 s on 16 vCPUs (AMD EPYC)."]}}